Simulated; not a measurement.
{"material": "ZrZn on AlN(000-1)", "family": "contacts to nitride semiconductors", "design": {"semiconductor": "AlN", "face": "(000-1)", "contact": "ZrZn"}, "name": "ZrZn on AlN(000-1)", "semiconductor": "AlN", "semiconductor_face": "(000-1)", "contact": "ZrZn", "contact_structure": "relaxed from COD 1540230", "contact_space_group": "Pm-3m", "spin": "none, so any magnetic order is left out", "terminating_element": null, "segregated_element": null, "method": "Periodic cells of alternating semiconductor and contact, each with two interfaces and its own orientation of the contact, which takes the strain. The learned potential PET-MAD chose each cell's endings and arrangement. Our DFT code then relaxed all but the semiconductor's middle in r²SCAN (PAW, 480 eV). A barrier joins r²SCAN's Fermi level to the bulk's HSE06 band edges through the electrostatic potential in that middle, with spin–orbit coupling in the valence edge. It is the named face's, and the interface energy is the mean of that face's and the opposite one's. The interface energy is against the bulk semiconductor and the strained contact, whose strain energy is the learned potential's, at the chemical potentials given, which are in the middle of any range that is left free, and against the pure element for any added atoms. That with no reservoir has each cell at the potentials that favour it least, of those that the two crystals allow. A relaxation has settled once its forces are under 0.12 eV/Å and the next step promises under 0.03 eV, or once they are under 0.35 eV/Å and two steps have gained under 0.03 eV.", "check_against_measurements": {"summary": "This method failed its comparison with measurements on such contacts. Against published electron barriers of 13 contacts on GaN and AlN, it was 1.16 eV off (root mean square), though studies of n-type and p-type layers differ by more than that among themselves. Within one study, the difference between two contacts was 1.00 eV off, which is worse than the 0.42 eV of predicting none. AlGaN₂, BN, most compounds and interface energies are unchecked. That comparison came before the search was made to favour stoichiometric faces, and a rerun of most of its cases was still worse than predicting none. The calculated gaps of GaN and AlN are 3.15 and 5.61 eV, against a measured 3.43 (Liu et al., MRS Proceedings) and 6.02 (Physical Review B 82, 075208, 2010). So these values are this method's, and aren't known to be a real contact's.", "properties": {}}, "notes": ["on this polar face the barrier is rough, as the potential's slope in the semiconductor's middle is followed in a straight line to the face", "every interface is clean and at 0 K; the search lets the outer 3 to 4 Å of each crystal mix, which for a reactive metal can take up most or all of the contact, as that may be only 11 Å thick", "the search is short and can miss the lowest arrangement, and the barriers have no image lowering or band bending", "the k-mesh is shifted to leave out the zone's centre, so states at a band's very edge aren't sampled; a negative barrier means that the Fermi level lies in the band, and its size is rough", "VASP supplied the band edges' small steps from the k-mesh to the true extrema, and the spin–orbit shift", "in choosing the cells, any more or less N than a stoichiometric face has was priced at whichever end of the semiconductor's range of chemical potentials favours it least", "the search could add or remove outer atoms, so the element that meets the contact needn't be the one that usually ends this face"], "caution": "Some of these results are doubtful; see the notes after them.", "electron_barrier_eV": 1.73, "hole_barrier_eV": 3.88, "hse06_band_gap_eV": 5.61, "interface_energy_J_per_m2": 1.8, "interface_energy_with_no_reservoir_J_per_m2": 1.97, "values_are": "means over the cells", "cells_without_a_result": 0, "barrier_standard_error_eV": 0.71, "barrier_standard_error_is": "from these cells' scatter", "chemical_potentials_against_the_elements_eV": {"Al": -1.63, "N": -1.63, "Zr": -0.33, "Zn": -0.33}, "cells": [{"contact_face": "(111)", "contact_strains_percent": [-0.9, -0.9], "area_angstrom2": 75.2, "formula": "Al81N81Zn29Zr28", "electron_barrier_eV": 1.01, "hole_barrier_eV": 4.59, "interface_energy_J_per_m2": 1.85, "rough_electron_barrier_at_the_opposite_face_eV": 2.75, "k_mesh": [4, 4, 1], "largest_force_eV_per_angstrom": 0.055, "relaxation_settled": true, "thickest_mixed_layer_angstrom": 0.0, "contact_atoms": 57, "contact_atoms_over_3.6_angstrom_from_the_semiconductors": 40, "structure_from_the_learned_potential": {"lattice_angstrom": [[9.318, 0.0, 0.0], [4.659, 8.069, 0.0], [0.452, 1.538, 36.563]], "species": ["Zr", "Zr", "Zr", "Zr", "Zn", "Zn", "Zn", "Zn", "Zr", "Zr", "Zr", "Zr", "Zn", "Zn", "Zn", "Zn", "Zn", "Al", "Al", "Al", "Al", "Al", "Al", "Al", "Al", "Al", "N", "N", "N", "N", "N", "N", "N", "N", "N", "Al", "Al", "Al", "Al", "Al", "Al", "Al", "Al", "Al", "N", "N", "N", "N", "N", "N", "N", "N", "N", "Al", "Al", "Al", "Al", "Al", "Al", "Al", "Al", "Al", "N", "N", "N", "N", "N", "N", "N", "N", "N", "Al", "Al", "Al", "Al", "Al", "Al", "Al", "Al", "Al", "N", "N", "N", "N", "N", "N", "N", "N", "N", "Al", "Al", "Al", "Al", "Al", "Al", "Al", "Al", "Al", "N", "N", "N", "N", "N", "N", "N", "N", "N", "Al", "Al", "Al", "Al", "Al", "Al", "Al", "Al", "Al", "N", "N", "N", "N", "N", "N", "N", "N", "N", "Al", "Al", "Al", "Al", "Al", "Al", "Al", "Al", "Al", "N", "N", "N", "N", "N", "N", "N", "N", "N", "Al", "Al", "Al", "Al", "Al", "Al", "Al", "Al", "Al", "N", "N", "N", "N", "N", "N", "N", "N", "N", "Al", "Al", "Al", "Al", "Al", "Al", "Al", "Al", "Al", "N", "N", "N", "N", "N", "N", "N", "N", "N", "Zr", "Zr", "Zr", "Zr", "Zr", "Zr", "Zr", "Zr", "Zn", "Zn", "Zn", "Zn", "Zn", "Zn", "Zn", "Zn", "Zr", "Zr", "Zr", "Zr", "Zn", "Zn", "Zn", "Zn", "Zr", "Zr", "Zr", "Zr", "Zn", "Zn", "Zn", "Zn", "Zr", "Zr", "Zr", "Zr", "Zn", "Zn", "Zn", "Zn"], "cartesian_positions_angstrom": [[10.412, 2.951, -15.308], [8.02, 7.002, -15.324], [5.708, 2.996, -15.322], [12.852, 6.918, -15.066], [3.364, 1.64, -14.573], [10.341, 5.687, -14.397], [8.013, 1.642, -14.4], [5.994, 5.504, -13.995], [3.205, 3.844, -12.894], [1.376, 0.681, -12.896], [8.976, 3.78, -12.739], [4.973, 0.714, -12.738], [7.969, 6.452, -12.497], [6.156, 3.324, -12.493], [4.418, 6.413, -12.304], [11.149, 6.348, -12.239], [7.836, 0.62, -12.239], [10.864, 2.695, -10.454], [7.768, 8.055, -10.348], [4.673, 2.693, -10.346], [9.294, 5.439, -10.248], [7.702, 2.681, -10.243], [6.231, 5.366, -10.21], [4.675, 8.06, -10.195], [3.122, 5.371, -10.194], [10.917, 8.043, -10.165], [9.299, 3.596, -9.782], [1.571, 0.918, -9.74], [3.097, 3.56, -9.74], [4.673, 0.888, -9.737], [7.747, 6.302, -9.61], [6.18, 3.587, -9.607], [4.676, 6.267, -9.601], [7.786, 0.903, -9.588], [10.875, 6.256, -9.589], [9.315, 3.589, -7.79], [1.564, 0.908, -7.783], [3.102, 3.573, -7.782], [4.656, 0.899, -7.77], [7.759, 6.285, -7.712], [6.201, 3.587, -7.709], [4.668, 6.272, -7.693], [7.774, 0.902, -7.691], [10.871, 6.266, -7.692], [10.862, 2.695, -7.218], [3.108, 0.017, -7.188], [4.644, 2.68, -7.188], [9.312, 5.366, -7.178], [7.775, 2.702, -7.177], [0.022, 0.007, -7.173], [6.204, 0.004, -7.174], [3.112, 5.358, -7.173], [6.216, 5.377, -7.146], [0.01, 0.004, -5.257], [10.869, 2.691, -5.281], [12.426, 5.37, -5.257], [7.766, 8.078, -5.267], [4.652, 2.685, -5.266], [6.215, 5.378, -5.245], [10.867, 8.072, -5.256], [7.771, 2.696, -5.26], [9.315, 5.372, -5.26], [7.766, 0.898, -4.696], [9.322, 3.584, -4.687], [10.87, 6.273, -4.696], [1.556, 0.902, -4.691], [3.102, 3.581, -4.691], [4.658, 6.277, -4.688], [4.658, 0.896, -4.686], [6.208, 3.58, -4.691], [7.767, 6.282, -4.69], [7.765, 0.897, -2.781], [9.318, 3.586, -2.781], [10.871, 6.276, -2.781], [1.553, 0.897, -2.781], [3.106, 3.586, -2.781], [4.659, 6.276, -2.781], [4.659, 0.897, -2.781], [6.212, 3.586, -2.781], [7.765, 6.276, -2.781], [0.0, 0.0, -2.193], [10.871, 2.69, -2.193], [12.424, 5.38, -2.193], [7.765, 8.069, -2.193], [4.659, 2.69, -2.193], [6.212, 5.38, -2.193], [10.871, 8.069, -2.193], [7.765, 2.69, -2.193], [9.318, 5.38, -2.193], [0.0, 0.0, -0.294], [10.871, 2.69, -0.294], [12.424, 5.38, -0.294], [7.765, 8.069, -0.294], [4.659, 2.69, -0.294], [6.212, 5.38, -0.294], [10.871, 8.069, -0.294], [7.765, 2.69, -0.294], [9.318, 5.38, -0.294], [7.765, 0.897, 0.294], [9.318, 3.586, 0.294], [10.871, 6.276, 0.294], [1.553, 0.897, 0.294], [3.106, 3.586, 0.294], [4.659, 6.276, 0.294], [4.659, 0.897, 0.294], [6.212, 3.586, 0.294], [7.765, 6.276, 0.294], [7.765, 0.897, 2.193], [9.318, 3.586, 2.193], [10.871, 6.276, 2.193], [1.553, 0.897, 2.193], [3.106, 3.586, 2.193], [4.659, 6.276, 2.193], [4.659, 0.897, 2.193], [6.212, 3.586, 2.193], [7.765, 6.276, 2.193], [0.0, 0.0, 2.781], [10.871, 2.69, 2.781], [12.424, 5.38, 2.781], [7.765, 8.069, 2.781], [4.659, 2.69, 2.781], [6.212, 5.38, 2.781], [10.871, 8.069, 2.781], [7.765, 2.69, 2.781], [9.318, 5.38, 2.781], [0.0, 0.001, 4.665], [10.872, 2.689, 4.662], [12.425, 5.38, 4.662], [7.767, 8.07, 4.665], [4.663, 2.688, 4.664], [6.213, 5.379, 4.665], [10.872, 8.073, 4.664], [7.763, 2.688, 4.664], [9.318, 5.38, 4.662], [7.764, 0.897, 5.299], [9.314, 3.584, 5.282], [10.871, 6.28, 5.281], [1.553, 0.897, 5.288], [3.11, 3.584, 5.282], [4.659, 6.275, 5.288], [4.66, 0.897, 5.299], [6.212, 3.585, 5.299], [7.765, 6.276, 5.288], [10.87, 6.28, 7.148], [3.108, 3.584, 7.148], [9.314, 3.585, 7.148], [4.656, 6.276, 7.158], [1.553, 0.899, 7.158], [7.766, 6.275, 7.158], [4.658, 0.896, 7.173], [6.212, 3.587, 7.173], [7.765, 0.896, 7.173], [9.328, 5.374, 7.777], [12.413, 5.373, 7.776], [10.87, 2.702, 7.777], [6.212, 5.384, 7.799], [7.76, 8.066, 7.798], [4.663, 8.067, 7.798], [7.766, 2.69, 7.818], [4.658, 2.691, 7.818], [10.87, 8.068, 7.818], [12.398, 5.366, 9.627], [9.344, 5.366, 9.629], [10.871, 2.72, 9.629], [6.213, 5.441, 9.657], [7.713, 8.039, 9.656], [4.712, 8.04, 9.656], [6.212, 0.01, 9.682], [7.757, 2.686, 9.682], [4.668, 2.685, 9.681], [7.818, 6.245, 10.306], [4.606, 6.246, 10.303], [1.552, 0.957, 10.306], [4.634, 0.882, 10.368], [6.212, 3.615, 10.369], [7.788, 0.882, 10.368], [9.315, 3.585, 10.373], [10.871, 6.28, 10.373], [3.109, 3.585, 10.372], [9.23, 7.164, 12.059], [7.726, 4.554, 12.058], [12.508, 7.168, 12.054], [4.698, 4.558, 12.051], [9.359, 1.716, 12.057], [3.058, 1.711, 12.051], [6.21, 1.792, 12.314], [10.87, 4.479, 12.235], [6.198, 7.17, 13.47], [3.85, 3.151, 14.188], [10.871, 7.148, 14.214], [8.554, 3.14, 14.215], [1.539, 1.86, 14.453], [3.808, 5.796, 14.454], [8.607, 5.784, 14.472], [6.198, 1.788, 15.115], [10.871, 4.472, 15.539], [8.607, 0.405, 15.304], [6.203, 4.572, 15.232], [3.79, 0.398, 15.24], [4.004, 3.063, 16.614], [6.212, 7.162, 16.438], [8.412, 3.105, 16.665], [10.832, 7.298, 16.663], [8.511, 5.843, 17.52], [6.216, 1.786, 17.832], [3.879, 5.849, 17.477], [1.53, 1.775, 17.479], [10.829, 4.504, 18.378], [8.561, 0.435, 18.421], [6.2, 4.509, 18.279], [3.852, 0.443, 18.284], [6.199, 7.178, 19.424], [3.838, 3.163, 19.33], [10.871, 7.179, 19.444], [8.534, 3.134, 19.442], [8.524, 5.84, 20.569], [6.259, 1.767, 20.788], [3.862, 5.866, 20.497], [1.509, 1.793, 20.499]]}, "structure_relaxed_in_r2scan": {"lattice_angstrom": [[9.318, 0.0, 0.0], [4.659, 8.069, 0.0], [0.472, 1.527, 36.736]], "species": ["Zr", "Zr", "Zr", "Zr", "Zn", "Zn", "Zn", "Zn", "Zr", "Zr", "Zr", "Zr", "Zn", "Zn", "Zn", "Zn", "Zn", "Al", "Al", "Al", "Al", "Al", "Al", "Al", "Al", "Al", "N", "N", "N", "N", "N", "N", "N", "N", "N", "Al", "Al", "Al", "Al", "Al", "Al", "Al", "Al", "Al", "N", "N", "N", "N", "N", "N", "N", "N", "N", "Al", "Al", "Al", "Al", "Al", "Al", "Al", "Al", "Al", "N", "N", "N", "N", "N", "N", "N", "N", "N", "Al", "Al", "Al", "Al", "Al", "Al", "Al", "Al", "Al", "N", "N", "N", "N", "N", "N", "N", "N", "N", "Al", "Al", "Al", "Al", "Al", "Al", "Al", "Al", "Al", "N", "N", "N", "N", "N", "N", "N", "N", "N", "Al", "Al", "Al", "Al", "Al", "Al", "Al", "Al", "Al", "N", "N", "N", "N", "N", "N", "N", "N", "N", "Al", "Al", "Al", "Al", "Al", "Al", "Al", "Al", "Al", "N", "N", "N", "N", "N", "N", "N", "N", "N", "Al", "Al", "Al", "Al", "Al", "Al", "Al", "Al", "Al", "N", "N", "N", "N", "N", "N", "N", "N", "N", "Al", "Al", "Al", "Al", "Al", "Al", "Al", "Al", "Al", "N", "N", "N", "N", "N", "N", "N", "N", "N", "Zr", "Zr", "Zr", "Zr", "Zr", "Zr", "Zr", "Zr", "Zn", "Zn", "Zn", "Zn", "Zn", "Zn", "Zn", "Zn", "Zr", "Zr", "Zr", "Zr", "Zn", "Zn", "Zn", "Zn", "Zr", "Zr", "Zr", "Zr", "Zn", "Zn", "Zn", "Zn", "Zr", "Zr", "Zr", "Zr", "Zn", "Zn", "Zn", "Zn"], "cartesian_positions_angstrom": [[10.447, 2.943, -15.496], [7.963, 7.033, -15.449], [5.666, 3.011, -15.447], [12.84, 6.944, -15.148], [3.381, 1.63, -14.756], [10.309, 5.634, -14.561], [8.064, 1.717, -14.559], [5.907, 5.528, -14.171], [3.165, 3.825, -13.064], [1.371, 0.747, -13.054], [9.086, 3.732, -12.751], [4.88, 0.743, -12.808], [7.874, 6.434, -12.576], [6.143, 3.352, -12.598], [4.401, 6.429, -12.434], [11.078, 6.301, -12.38], [7.841, 0.722, -12.384], [10.879, 2.688, -10.448], [7.744, 8.065, -10.364], [4.654, 2.706, -10.367], [9.306, 5.439, -10.292], [7.715, 2.671, -10.29], [6.236, 5.365, -10.264], [4.682, 8.066, -10.264], [3.122, 5.359, -10.267], [10.916, 8.044, -10.229], [9.305, 3.597, -9.773], [1.565, 0.917, -9.7], [3.098, 3.565, -9.699], [4.669, 0.89, -9.748], [7.753, 6.298, -9.631], [6.189, 3.583, -9.635], [4.678, 6.265, -9.628], [7.782, 0.892, -9.61], [10.884, 6.264, -9.612], [9.317, 3.589, -7.825], [1.559, 0.906, -7.797], [3.102, 3.577, -7.797], [4.658, 0.897, -7.807], [7.761, 6.284, -7.75], [6.204, 3.585, -7.753], [4.667, 6.272, -7.742], [7.774, 0.896, -7.734], [10.876, 6.269, -7.735], [10.86, 2.696, -7.194], [3.11, 0.014, -7.178], [4.65, 2.679, -7.179], [9.314, 5.369, -7.176], [7.774, 2.699, -7.177], [0.015, 0.001, -7.162], [6.204, 0.004, -7.168], [3.112, 5.366, -7.162], [6.216, 5.376, -7.15], [0.007, 0.001, -5.27], [10.867, 2.692, -5.29], [12.426, 5.373, -5.27], [7.767, 8.076, -5.28], [4.654, 2.684, -5.281], [6.214, 5.378, -5.264], [10.866, 8.072, -5.272], [7.77, 2.695, -5.279], [9.316, 5.373, -5.278], [7.766, 0.898, -4.68], [9.319, 3.586, -4.673], [10.87, 6.275, -4.679], [1.556, 0.901, -4.676], [3.104, 3.582, -4.676], [4.66, 6.276, -4.672], [4.659, 0.897, -4.671], [6.21, 3.582, -4.676], [7.768, 6.28, -4.677], [7.765, 0.897, -2.781], [9.318, 3.586, -2.781], [10.871, 6.276, -2.781], [1.553, 0.897, -2.781], [3.106, 3.586, -2.781], [4.659, 6.276, -2.781], [4.659, 0.897, -2.781], [6.212, 3.586, -2.781], [7.765, 6.276, -2.781], [0.0, 0.0, -2.193], [10.871, 2.69, -2.193], [12.424, 5.38, -2.193], [7.765, 8.069, -2.193], [4.659, 2.69, -2.193], [6.212, 5.38, -2.193], [10.871, 8.069, -2.193], [7.765, 2.69, -2.193], [9.318, 5.38, -2.193], [0.0, 0.0, -0.294], [10.871, 2.69, -0.294], [12.424, 5.38, -0.294], [7.765, 8.069, -0.294], [4.659, 2.69, -0.294], [6.212, 5.38, -0.294], [10.871, 8.069, -0.294], [7.765, 2.69, -0.294], [9.318, 5.38, -0.294], [7.765, 0.897, 0.294], [9.318, 3.586, 0.294], [10.871, 6.276, 0.294], [1.553, 0.897, 0.294], [3.106, 3.586, 0.294], [4.659, 6.276, 0.294], [4.659, 0.897, 0.294], [6.212, 3.586, 0.294], [7.765, 6.276, 0.294], [7.765, 0.897, 2.193], [9.318, 3.586, 2.193], [10.871, 6.276, 2.193], [1.553, 0.897, 2.193], [3.106, 3.586, 2.193], [4.659, 6.276, 2.193], [4.659, 0.897, 2.193], [6.212, 3.586, 2.193], [7.765, 6.276, 2.193], [0.0, 0.0, 2.781], [10.871, 2.69, 2.781], [12.424, 5.38, 2.781], [7.765, 8.069, 2.781], [4.659, 2.69, 2.781], [6.212, 5.38, 2.781], [10.871, 8.069, 2.781], [7.765, 2.69, 2.781], [9.318, 5.38, 2.781], [-0.001, -0.0, 4.678], [10.87, 2.688, 4.674], [12.425, 5.381, 4.674], [7.764, 8.069, 4.678], [4.662, 2.688, 4.674], [6.211, 5.38, 4.678], [10.87, 8.073, 4.675], [7.761, 2.688, 4.675], [9.315, 5.38, 4.673], [7.764, 0.897, 5.285], [9.313, 3.584, 5.266], [10.87, 6.281, 5.266], [1.552, 0.896, 5.278], [3.109, 3.584, 5.266], [4.659, 6.276, 5.278], [4.658, 0.896, 5.284], [6.211, 3.586, 5.284], [7.764, 6.276, 5.278], [10.869, 6.28, 7.153], [3.108, 3.584, 7.153], [9.313, 3.585, 7.154], [4.657, 6.276, 7.175], [1.551, 0.897, 7.174], [7.765, 6.275, 7.174], [4.656, 0.896, 7.182], [6.211, 3.588, 7.183], [7.765, 0.896, 7.184], [9.328, 5.373, 7.743], [12.41, 5.373, 7.74], [10.87, 2.703, 7.741], [6.211, 5.381, 7.773], [7.762, 8.068, 7.772], [4.659, 8.069, 7.772], [7.766, 2.691, 7.786], [4.656, 2.69, 7.784], [10.869, 8.068, 7.784], [12.401, 5.368, 9.617], [9.338, 5.369, 9.622], [10.871, 2.714, 9.619], [6.21, 5.434, 9.668], [7.716, 8.04, 9.665], [4.703, 8.041, 9.668], [6.208, 0.004, 9.677], [7.759, 2.689, 9.679], [4.66, 2.687, 9.677], [7.814, 6.247, 10.247], [4.607, 6.247, 10.239], [1.551, 0.954, 10.241], [4.641, 0.887, 10.315], [6.21, 3.603, 10.315], [7.775, 0.889, 10.312], [9.324, 3.59, 10.308], [10.87, 6.271, 10.306], [3.1, 3.59, 10.302], [9.235, 7.168, 12.036], [7.728, 4.551, 12.03], [12.483, 7.165, 12.02], [4.681, 4.55, 12.019], [9.355, 1.731, 12.017], [3.055, 1.72, 12.022], [6.209, 1.794, 12.189], [10.86, 4.473, 12.137], [6.212, 7.188, 13.447], [3.933, 3.105, 14.181], [10.877, 7.244, 14.21], [8.5, 3.102, 14.202], [1.541, 1.86, 14.382], [3.816, 5.802, 14.376], [8.612, 5.787, 14.41], [6.218, 1.8, 14.983], [10.894, 4.481, 15.462], [8.642, 0.382, 15.317], [6.199, 4.605, 15.229], [3.784, 0.402, 15.232], [4.004, 3.077, 16.621], [6.252, 7.164, 16.454], [8.462, 3.138, 16.655], [10.838, 7.252, 16.666], [8.529, 5.844, 17.514], [6.274, 1.765, 17.713], [3.898, 5.881, 17.442], [1.526, 1.771, 17.439], [10.864, 4.49, 18.371], [8.607, 0.419, 18.543], [6.195, 4.506, 18.271], [3.861, 0.462, 18.278], [6.268, 7.144, 19.445], [3.89, 3.151, 19.319], [10.84, 7.204, 19.443], [8.496, 3.167, 19.441], [8.555, 5.822, 20.716], [6.248, 1.763, 20.794], [3.863, 5.897, 20.418], [1.486, 1.793, 20.405]]}}, {"contact_face": "(111)", "contact_strains_percent": [1.0, 1.0], "area_angstrom2": 58.5, "formula": "Al62N63Zn22Zr20", "electron_barrier_eV": 2.44, "hole_barrier_eV": 3.17, "interface_energy_J_per_m2": 1.74, "rough_electron_barrier_at_the_opposite_face_eV": 2.39, "k_mesh": [4, 4, 1], "largest_force_eV_per_angstrom": 0.101, "relaxation_settled": true, "thickest_mixed_layer_angstrom": 2.1, "contact_atoms": 42, "contact_atoms_over_3.6_angstrom_from_the_semiconductors": 24, "structure_from_the_learned_potential": {"lattice_angstrom": [[6.212, 5.38, 0.0], [-7.765, 2.69, 0.0], [4.618, 1.651, 36.186]], "species": ["Zn", "Zn", "Zn", "Zr", "Zr", "Zr", "Zn", "Zn", "Zn", "Al", "Zn", "Zr", "Zr", "Al", "Al", "Al", "Al", "Al", "N", "N", "N", "N", "N", "N", "N", "Al", "Al", "Al", "Al", "Al", "Al", "Al", "N", "N", "N", "N", "N", "N", "N", "Al", "Al", "Al", "Al", "Al", "Al", "Al", "N", "N", "N", "N", "N", "N", "N", "Al", "Al", "Al", "Al", "Al", "Al", "Al", "N", "N", "N", "N", "N", "N", "N", "Al", "Al", "Al", "Al", "Al", "Al", "Al", "N", "N", "N", "N", "N", "N", "N", "Al", "Al", "Al", "Al", "Al", "Al", "Al", "N", "N", "N", "N", "N", "N", "N", "Al", "Al", "Al", "Al", "Al", "Al", "Al", "N", "N", "N", "N", "N", "N", "N", "Al", "Al", "Al", "Al", "Al", "Al", "Al", "N", "N", "N", "N", "N", "N", "N", "Al", "Al", "Al", "Al", "Al", "Al", "Al", "N", "N", "N", "N", "N", "N", "N", "Zr", "Zn", "Zn", "Zr", "Zr", "Zn", "Zn", "Zn", "Zn", "Zr", "Zr", "Zr", "Zn", "Zn", "Zn", "Zr", "Zr", "Zr", "Zn", "Zn", "Zn", "Zr", "Zr", "Zr", "Zn", "Zn", "Zn", "Zr", "Zr", "Zr"], "cartesian_positions_angstrom": [[-2.901, 1.87, -14.959], [-1.415, 6.302, -14.962], [1.61, 2.773, -14.204], [-5.575, 2.621, -13.744], [3.926, 4.501, -13.636], [-1.069, 3.81, -13.51], [-0.292, 1.144, -12.762], [-3.869, 4.527, -12.71], [1.273, 5.255, -12.649], [-2.984, 1.731, -12.552], [-1.325, 6.464, -12.397], [1.544, 2.783, -10.867], [-4.623, 2.667, -10.384], [-1.527, 2.648, -10.351], [3.123, 5.374, -10.349], [-3.056, 5.411, -10.324], [-0.052, 0.026, -10.254], [-0.03, 5.335, -10.253], [3.147, 3.59, -9.713], [-6.295, 3.662, -9.691], [-0.019, 3.565, -9.675], [-1.533, 6.305, -9.659], [-1.584, 0.89, -9.639], [-2.984, 3.65, -9.624], [1.545, 6.138, -9.607], [3.101, 3.586, -7.777], [0.004, 3.568, -7.756], [-6.227, 3.619, -7.752], [-1.564, 0.894, -7.732], [-1.553, 6.282, -7.73], [-3.073, 3.602, -7.716], [1.551, 6.243, -7.705], [-4.66, 2.693, -7.233], [0.004, 0.007, -7.183], [-3.11, 5.393, -7.178], [1.56, 2.7, -7.177], [-0.014, 5.364, -7.173], [3.109, 5.366, -7.164], [-1.543, 2.681, -7.162], [-4.66, 2.692, -5.276], [-3.11, 5.386, -5.26], [-1.547, 2.687, -5.254], [-0.005, 5.373, -5.257], [0.003, 0.002, -5.262], [1.557, 2.695, -5.264], [3.11, 5.373, -5.255], [-6.208, 3.587, -4.696], [3.105, 3.585, -4.681], [-3.109, 3.585, -4.699], [-1.554, 6.277, -4.69], [-1.551, 0.894, -4.686], [0.002, 3.584, -4.683], [1.551, 6.279, -4.701], [-6.212, 3.586, -2.781], [3.106, 3.586, -2.781], [-3.106, 3.586, -2.781], [-1.553, 6.276, -2.781], [-1.553, 0.897, -2.781], [0.0, 3.586, -2.781], [1.553, 6.276, -2.781], [-4.659, 2.69, -2.193], [-3.106, 5.38, -2.193], [-1.553, 2.69, -2.193], [0.0, 5.38, -2.193], [0.0, 0.0, -2.193], [1.553, 2.69, -2.193], [3.106, 5.38, -2.193], [-4.659, 2.69, -0.294], [-3.106, 5.38, -0.294], [-1.553, 2.69, -0.294], [0.0, 5.38, -0.294], [0.0, 0.0, -0.294], [1.553, 2.69, -0.294], [3.106, 5.38, -0.294], [-6.212, 3.586, 0.294], [3.106, 3.586, 0.294], [-3.106, 3.586, 0.294], [-1.553, 6.276, 0.294], [-1.553, 0.897, 0.294], [0.0, 3.586, 0.294], [1.553, 6.276, 0.294], [-6.212, 3.586, 2.193], [3.106, 3.586, 2.193], [-3.106, 3.586, 2.193], [-1.553, 6.276, 2.193], [-1.553, 0.897, 2.193], [0.0, 3.586, 2.193], [1.553, 6.276, 2.193], [-4.659, 2.69, 2.781], [-3.106, 5.38, 2.781], [-1.553, 2.69, 2.781], [0.0, 5.38, 2.781], [0.0, 0.0, 2.781], [1.553, 2.69, 2.781], [3.106, 5.38, 2.781], [-4.661, 2.683, 4.671], [-3.105, 5.38, 4.668], [-1.555, 2.693, 4.672], [0.006, 5.381, 4.671], [0.0, -0.004, 4.67], [1.558, 2.693, 4.678], [3.103, 5.383, 4.676], [-6.211, 3.582, 5.272], [3.117, 3.592, 5.287], [-3.116, 3.588, 5.28], [-1.55, 6.267, 5.282], [-1.553, 0.897, 5.272], [-0.002, 3.591, 5.276], [1.551, 6.276, 5.31], [-1.561, 0.894, 7.148], [-6.211, 3.581, 7.148], [-0.003, 3.599, 7.154], [-3.135, 3.592, 7.157], [-1.543, 6.246, 7.161], [3.135, 3.606, 7.174], [1.552, 6.276, 7.214], [1.563, 2.696, 7.716], [-1.574, 2.697, 7.738], [-1.556, 8.047, 7.744], [3.123, 5.396, 7.815], [-3.087, 5.367, 7.816], [-4.676, 2.702, 7.826], [-0.004, 5.369, 7.837], [1.624, 2.74, 9.551], [-1.626, 2.725, 9.575], [-1.557, 8.001, 9.585], [-3.082, 5.366, 9.719], [-4.727, 2.701, 9.725], [3.147, 5.416, 9.726], [0.004, 5.334, 9.752], [3.136, 3.603, 10.194], [-0.002, 3.486, 10.256], [1.554, 6.274, 10.272], [-6.313, 3.647, 10.281], [-1.464, 0.959, 10.298], [-3.139, 3.56, 10.383], [-1.54, 6.276, 10.411], [0.022, 1.854, 11.631], [3.288, 3.312, 12.136], [1.433, 6.13, 12.236], [-3.116, 3.115, 12.535], [-1.568, 6.727, 12.593], [1.277, 3.682, 13.547], [3.766, 5.585, 13.614], [-5.781, 3.396, 13.744], [-1.091, 4.352, 13.928], [-3.752, 5.444, 14.654], [-0.434, 1.683, 14.831], [1.189, 6.226, 14.85], [-2.99, 2.753, 15.578], [-1.47, 7.051, 15.646], [1.593, 3.523, 15.958], [3.762, 5.353, 16.736], [-1.002, 4.475, 16.774], [-5.621, 3.469, 16.745], [-3.552, 5.322, 17.589], [-0.395, 1.792, 17.719], [1.114, 6.179, 17.709], [-3.029, 2.604, 18.499], [-1.484, 7.142, 18.66], [1.698, 3.53, 18.603], [3.633, 5.389, 19.749], [-0.935, 4.298, 19.589], [-5.51, 3.564, 19.664], [-3.412, 5.387, 20.476], [-0.351, 1.604, 20.57], [0.956, 6.232, 20.545]]}, "structure_relaxed_in_r2scan": {"lattice_angstrom": [[6.212, 5.38, 0.0], [-7.765, 2.69, 0.0], [4.613, 1.649, 36.212]], "species": ["Zn", "Zn", "Zn", "Zr", "Zr", "Zr", "Zn", "Zn", "Zn", "Al", "Zn", "Zr", "Zr", "Al", "Al", "Al", "Al", "Al", "N", "N", "N", "N", "N", "N", "N", "Al", "Al", "Al", "Al", "Al", "Al", "Al", "N", "N", "N", "N", "N", "N", "N", "Al", "Al", "Al", "Al", "Al", "Al", "Al", "N", "N", "N", "N", "N", "N", "N", "Al", "Al", "Al", "Al", "Al", "Al", "Al", "N", "N", "N", "N", "N", "N", "N", "Al", "Al", "Al", "Al", "Al", "Al", "Al", "N", "N", "N", "N", "N", "N", "N", "Al", "Al", "Al", "Al", "Al", "Al", "Al", "N", "N", "N", "N", "N", "N", "N", "Al", "Al", "Al", "Al", "Al", "Al", "Al", "N", "N", "N", "N", "N", "N", "N", "Al", "Al", "Al", "Al", "Al", "Al", "Al", "N", "N", "N", "N", "N", "N", "N", "Al", "Al", "Al", "Al", "Al", "Al", "Al", "N", "N", "N", "N", "N", "N", "N", "Zr", "Zn", "Zn", "Zr", "Zr", "Zn", "Zn", "Zn", "Zn", "Zr", "Zr", "Zr", "Zn", "Zn", "Zn", "Zr", "Zr", "Zr", "Zn", "Zn", "Zn", "Zr", "Zr", "Zr", "Zn", "Zn", "Zn", "Zr", "Zr", "Zr"], "cartesian_positions_angstrom": [[-2.914, 1.873, -14.964], [-1.397, 6.273, -14.987], [1.632, 2.76, -14.248], [-5.575, 2.616, -13.722], [3.942, 4.536, -13.666], [-1.067, 3.735, -13.554], [-0.254, 1.131, -12.748], [-3.859, 4.557, -12.704], [1.241, 5.229, -12.691], [-2.977, 1.727, -12.536], [-1.341, 6.393, -12.467], [1.545, 2.777, -10.888], [-4.602, 2.678, -10.403], [-1.528, 2.642, -10.356], [3.127, 5.372, -10.357], [-3.075, 5.416, -10.321], [-0.049, 0.043, -10.305], [-0.029, 5.331, -10.287], [3.141, 3.594, -9.696], [-6.288, 3.649, -9.693], [-0.032, 3.569, -9.671], [-1.537, 6.312, -9.684], [-1.582, 0.885, -9.631], [-2.979, 3.658, -9.606], [1.541, 6.137, -9.62], [3.098, 3.588, -7.792], [0.002, 3.569, -7.78], [-6.226, 3.616, -7.78], [-1.562, 0.891, -7.749], [-1.553, 6.285, -7.764], [-3.072, 3.604, -7.728], [1.548, 6.244, -7.733], [-4.66, 2.693, -7.22], [0.007, 0.005, -7.176], [-3.109, 5.397, -7.172], [1.558, 2.698, -7.174], [-0.016, 5.366, -7.172], [3.104, 5.369, -7.158], [-1.542, 2.68, -7.155], [-4.662, 2.691, -5.289], [-3.109, 5.387, -5.272], [-1.547, 2.686, -5.264], [-0.007, 5.374, -5.272], [0.004, 0.0, -5.274], [1.555, 2.693, -5.276], [3.108, 5.374, -5.266], [-6.208, 3.588, -4.685], [3.105, 3.585, -4.673], [-3.109, 3.586, -4.688], [-1.554, 6.278, -4.678], [-1.55, 0.893, -4.676], [0.003, 3.585, -4.674], [1.55, 6.279, -4.689], [-6.212, 3.586, -2.781], [3.106, 3.586, -2.781], [-3.106, 3.586, -2.781], [-1.553, 6.276, -2.781], [-1.553, 0.897, -2.781], [0.0, 3.586, -2.781], [1.553, 6.276, -2.781], [-4.659, 2.69, -2.193], [-3.106, 5.38, -2.193], [-1.553, 2.69, -2.193], [0.0, 5.38, -2.193], [0.0, 0.0, -2.193], [1.553, 2.69, -2.193], [3.106, 5.38, -2.193], [-4.659, 2.69, -0.294], [-3.106, 5.38, -0.294], [-1.553, 2.69, -0.294], [0.0, 5.38, -0.294], [0.0, 0.0, -0.294], [1.553, 2.69, -0.294], [3.106, 5.38, -0.294], [-6.212, 3.586, 0.294], [3.106, 3.586, 0.294], [-3.106, 3.586, 0.294], [-1.553, 6.276, 0.294], [-1.553, 0.897, 0.294], [0.0, 3.586, 0.294], [1.553, 6.276, 0.294], [-6.212, 3.586, 2.193], [3.106, 3.586, 2.193], [-3.106, 3.586, 2.193], [-1.553, 6.276, 2.193], [-1.553, 0.897, 2.193], [0.0, 3.586, 2.193], [1.553, 6.276, 2.193], [-4.659, 2.69, 2.781], [-3.106, 5.38, 2.781], [-1.553, 2.69, 2.781], [0.0, 5.38, 2.781], [0.0, 0.0, 2.781], [1.553, 2.69, 2.781], [3.106, 5.38, 2.781], [-4.662, 2.684, 4.679], [-3.105, 5.38, 4.675], [-1.556, 2.693, 4.682], [0.005, 5.381, 4.68], [0.0, -0.004, 4.68], [1.557, 2.693, 4.69], [3.103, 5.382, 4.685], [-6.21, 3.582, 5.262], [3.119, 3.591, 5.274], [-3.117, 3.589, 5.265], [-1.55, 6.268, 5.266], [-1.553, 0.896, 5.258], [-0.002, 3.592, 5.262], [1.552, 6.277, 5.292], [-1.56, 0.894, 7.152], [-6.21, 3.583, 7.157], [-0.005, 3.598, 7.16], [-3.134, 3.591, 7.16], [-1.542, 6.247, 7.162], [3.137, 3.604, 7.184], [1.553, 6.276, 7.214], [1.562, 2.699, 7.689], [-1.576, 2.696, 7.708], [-1.557, 8.047, 7.716], [3.122, 5.396, 7.784], [-3.083, 5.365, 7.788], [-4.674, 2.699, 7.798], [-0.003, 5.372, 7.803], [1.607, 2.735, 9.55], [-1.615, 2.719, 9.569], [-1.558, 8.019, 9.58], [-3.079, 5.362, 9.72], [-4.731, 2.703, 9.726], [3.149, 5.416, 9.723], [-0.0, 5.332, 9.744], [3.135, 3.598, 10.148], [-0.009, 3.497, 10.197], [1.55, 6.269, 10.231], [-6.307, 3.646, 10.229], [-1.472, 0.96, 10.249], [-3.134, 3.555, 10.353], [-1.539, 6.289, 10.375], [0.019, 1.858, 11.682], [3.32, 3.278, 12.091], [1.441, 6.117, 12.209], [-3.061, 3.087, 12.498], [-1.548, 6.751, 12.541], [1.357, 3.677, 13.502], [3.759, 5.556, 13.546], [-5.747, 3.446, 13.668], [-0.993, 4.366, 13.866], [-3.7, 5.431, 14.61], [-0.446, 1.669, 14.752], [1.209, 6.258, 14.822], [-2.99, 2.763, 15.572], [-1.46, 7.053, 15.623], [1.6, 3.535, 15.913], [3.773, 5.344, 16.7], [-0.987, 4.465, 16.732], [-5.634, 3.482, 16.697], [-3.554, 5.307, 17.56], [-0.391, 1.802, 17.681], [1.124, 6.174, 17.695], [-3.036, 2.606, 18.485], [-1.487, 7.119, 18.622], [1.707, 3.534, 18.594], [3.612, 5.405, 19.705], [-0.925, 4.262, 19.58], [-5.501, 3.569, 19.612], [-3.395, 5.395, 20.485], [-0.351, 1.569, 20.563], [0.925, 6.252, 20.556]]}}], "notes_on_the_results": {"notes": ["in 1 of its 2 cells the two crystals have mixed, so the interface isn't abrupt: the barrier there is that of the mixed layer found, and not of the contact's own crystal and face, and the interface energy includes the heat of that reaction, as far as this thin cell and short search let it go", "the search could add or remove atoms at the chemical potentials given, as if from a reservoir, and the interface energy includes what that gained; had the two crystals been their only source, with pure elements left over, the same cells would give 1.97 J/m², or less if those elements reacted in turn"]}, "run_times": ["structure search with the learned potential PET-MAD, 2 runs (167 to 219 atoms): 526 to 714 s each on 16 vCPUs (Intel Xeon).", "r²SCAN relaxation in our DFT code, 2 runs (167 to 219 atoms): 156 to 330 s each on 16 vCPUs (Intel Xeon).", "r²SCAN single point in our DFT code (219 atoms): 1,514 s on 16 vCPUs (Intel Xeon).", "r²SCAN single point in our DFT code (167 atoms): 111 s on 16 vCPUs (AMD EPYC)."]}